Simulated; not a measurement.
{"formula": "Cs3LaNb2O8", "space_group": "P-3m1", "property": "Bader charges", "method": {"name": "r²SCAN, with Bader's analysis of the density", "program": "our DFT code", "known_error": "In our tests on over 100 crystals, our DFT code's and VASP's mean charges of an element differed by 0.01 e in the median, and by about 0.3 e at most, in perchlorates, where our DFT code's match a calculation with all the electrons."}, "notes": ["Sites are numbered by element in the order of the structure's list, and are given only where an element's atoms differ by 0.05 e or more.", "A Bader charge is not an oxidation state: in a salt it's usually smaller, and in an alloy it also counts how the atoms share the space.", "Our own script averages the atoms' charges, and gives any maximum of the density on a bond between two like atoms of a non-metal or metalloid to those atoms.", "The remaining notes are on the crystal's structure and ground state.", "In a wide-gap oxide of Ti, V, Nb, Ta, Mo or W, the gap in r²SCAN is typically 0 to 15% below the measured edge of absorption, by our tests."], "structure": {"cell": {"a": 6.462, "c": 8.382}, "sites": [["Cs", "1a", 0, 0, 0], ["Cs", "2d", "1/3", "2/3", 0.2964], ["La", "1b", 0, 0, 0.5], ["Nb", "2d", "1/3", "2/3", 0.7448], ["O", "2d", "1/3", "2/3", 0.9585], ["O", "6i", 0.1754, 0.8246, 0.6699]], "relaxed_in": "r²SCAN", "starting_structure": "a calculated one from the Alexandria database"}, "values": {"mean_charges_e": {"Cs": 0.86, "La": 2.23, "Nb": 2.63, "O": -1.26}, "charges_of_unlike_sites_e": {"O1": -1.18, "O2": -1.29}, "mean_basin_volumes_Å3": {"Cs": 35.7, "La": 19.1, "Nb": 11.6, "O": 19.2}}, "ground_state": {"method": "r²SCAN", "program": "our DFT code", "energy_above_hull_meV_per_atom": 6, "magnetic_order": "none"}, "run_times": {"this_property": ["Our DFT code, r²SCAN single point with Bader charges (14 atoms, 144 k-points): 26 s on 4 vCPUs (Intel Xeon)."]}}